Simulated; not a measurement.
{"material": "amorphous SiO₂/largely crystalline HfO₂ with an oxide layer of 75% B and 25% Ba", "family": "dipole layers between amorphous silica and largely crystalline hafnia", "design": {"dopant": "B", "codopant": "Ba", "share": 25}, "added_cations_1e14_per_cm2": {"B": 5.44, "Ba": 1.81}, "method": "Learned potentials made this structure. NEP89 quenched the two films, and PET-MAD relaxed them, and then, with every mass set to 25 u, melted the middle of the stack at 5000 K, held it at 3200 K for 4.5 ps, cooled it to 1400 K in 9 ps and then to 100 K, and relaxed it. r²SCAN at 500 eV (PAW, Γ point, dipole correction) then relaxed it for up to 12 steps, towards 0.12 eV/Å. Atoms tagged 0 stayed where the potentials put them, and those tagged 2 moved as one body. The undoped stacks' and crystalline oxides' values were calculated beforehand in the DFT code, with the same PAW files. A threshold shift is the vacuum step of a blank, which is the same stack with a layer of HfO₂, less this stack's.", "check_against_measurements": "This method missed its check: for six elements, differences between mean shifts were 0.32 V off, where 0.25 was allowed and predicting no change gives 0.44. That supports a large change's direction, and not its size. The other quantities are unchecked. No measured shift was compared for B. No measured shift was compared for Ba.", "limits": "There is no silicon channel, gate metal or fixed charge, and the layer was put at the interface by hand. The potentials have no explicit long-range electrostatics. PET-MAD's energies favour large dipoles more than r²SCAN's do, so it probably exaggerates differences between layers. The slab's free faces can set its gap. The melt's height is fixed by an assumed volume for each oxide, which the added thickness mostly repeats.", "note": "This is one small glass. Its step scatters from glass to glass by 0.6 to 1.2 V, depending on the layer, so only the mean of many is a prediction. A state's shares are as the DFT code divides it among the atoms, and another division would give other shares.", "zero_of_the_shifts": "The blank only adds HfO₂ to HfO₂, which should shift nothing, yet its vacuum step lies 0.26 ± 0.05 V from that of the stack with no layer, for an unknown cause. So the zero of these shifts is unsure by about that much, and those from the blank were mostly more negative than the measured ones.", "threshold_shift_of_all_cells_V": {"mean": -0.662, "standard_error": 0.083, "cells": 128, "mean_from_the_stack_with_no_layer": -0.397}, "r2SCAN": {"vacuum_step_hafnia_less_silica_eV": -0.093, "slab_gap_eV": 4.359, "highest_filled_state_shares": {"O": 0.96, "Si": 0.0, "Hf": 0.04, "B": 0.0, "Ba": 0.0}, "lowest_empty_state_shares": {"O": 0.71, "Si": 0.26, "Hf": 0.0, "B": 0.0, "Ba": 0.02}, "threshold_shift_V": -1.296, "largest_force_left_eV_per_angstrom": 0.094, "dopants": {"B": {"effective_coordination_number": 2.95, "oxygen_bond_angstrom": 1.37, "share_of_its_oxygens_on_Si": 0.27, "share_of_its_oxygens_on_Hf": 0.53}, "Ba": {"effective_coordination_number": 4.78, "oxygen_bond_angstrom": 2.664, "share_of_its_oxygens_on_Si": 0.45, "share_of_its_oxygens_on_Hf": 0.64}}, "Si_O_Si_bridges": 44, "oxygens_on_one_Si": 8, "O_O_bonds": 0}, "structure_from_the_learned_potentials": {"cell_angstrom": [10.5, 10.5, 29.0], "elements": "O O O Si O O Si Si O O O O O O Si O O Si Si O O O Si O O Si Si Si Si O O O Si Si O O O O O O O O O Si O Si O O O O O O Si Si Si O Si O Si O Si O O Si O Si Si O O O O O O O Hf O O O Hf O O O Hf O O O O Hf Hf Hf O Hf Hf Hf O Hf Hf O Hf O Hf Hf O O O Hf Hf O O O O O Hf O O O Hf O O O Hf Hf O Hf O Hf Hf O O O O O O O O O Hf O O O O O O O O O O O B B B O O O O B O B O B O Ba Ba", "tags": "0010101110110011100001100000111101010111100011001100110001111111000011002121222112111212221121211121112122122111121222122221211111122211222212121111111111111111111", "positions_angstrom": [[1.993, 1.491, 8.915], [4.124, 2.274, 7.518], [2.291, 9.413, 12.367], [9.264, 4.665, 5.994], [7.133, 4.368, 12.996], [5.684, 2.677, 5.487], [5.078, 9.462, 9.402], [5.317, 3.711, 10.249], [8.136, 1.119, 10.159], [8.797, 4.752, 7.548], [6.5, 7.932, 11.759], [0.268, 5.83, 9.729], [2.145, 7.383, 7.978], [10.11, 0.345, 8.67], [5.594, 4.803, 12.984], [8.14, 6.51, 10.13], [3.793, 3.403, 9.702], [0.971, 0.713, 7.908], [4.201, 2.12, 5.912], [4.209, 0.537, 5.55], [8.827, 8.846, 6.004], [3.379, 0.599, 14.222], [8.665, 10.387, 9.26], [0.707, 1.694, 6.625], [6.186, 9.282, 5.983], [2.077, 8.446, 6.746], [9.853, 7.606, 6.313], [4.667, 9.713, 6.371], [3.188, 9.568, 13.75], [9.176, 4.391, 14.431], [9.139, 2.567, 12.516], [6.376, 4.276, 9.138], [0.854, 7.152, 8.943], [9.336, 5.404, 10.405], [7.365, 2.613, 7.618], [3.604, 9.265, 10.02], [4.688, 10.034, 7.96], [8.49, 9.059, 10.215], [10.113, 4.823, 16.404], [1.326, 8.035, 10.282], [2.353, 8.853, 14.937], [10.065, 7.369, 7.94], [2.804, 2.816, 5.339], [7.881, 3.848, 8.535], [5.809, 10.478, 10.412], [6.805, 1.051, 11.091], [1.689, 9.894, 7.35], [1.978, 3.761, 7.616], [9.434, 5.214, 12.004], [5.455, 6.361, 13.473], [3.549, 8.567, 6.07], [7.71, 10.076, 8.007], [1.354, 9.364, 16.12], [8.732, 4.024, 12.911], [2.926, 2.761, 8.485], [8.186, 3.61, 5.321], [1.425, 3.113, 6.231], [6.087, 8.166, 9.284], [7.323, 7.891, 10.337], [6.006, 2.44, 11.016], [5.09, 7.621, 12.536], [7.3, 0.461, 12.557], [4.65, 8.888, 13.472], [2.688, 8.474, 11.064], [9.304, 6.249, 5.577], [7.235, 2.443, 5.995], [7.643, 9.903, 6.396], [7.726, 0.898, 5.705], [8.838, 3.942, 9.843], [5.071, 4.771, 11.447], [0.268, 4.088, 5.66], [0.856, 7.983, 5.762], [8.291, 4.824, 23.627], [9.384, 8.35, 20.023], [1.746, 3.071, 23.251], [4.64, 3.972, 13.984], [8.288, 1.324, 23.622], [0.275, 10.072, 21.865], [9.661, 8.321, 22.152], [4.11, 1.38, 19.918], [6.887, 4.834, 19.794], [0.273, 3.073, 21.864], [5.409, 8.164, 18.156], [3.107, 3.826, 15.732], [9.373, 4.915, 20.015], [2.998, 10.079, 21.668], [4.132, 6.566, 18.058], [1.747, 10.072, 23.253], [1.747, 6.57, 23.246], [6.998, 6.571, 23.254], [6.677, 6.46, 17.9], [2.676, 2.964, 19.607], [4.413, 8.324, 22.149], [2.897, 9.972, 19.459], [3.041, 8.324, 23.619], [8.23, 10.202, 19.534], [7.961, 6.592, 19.574], [6.531, 3.1, 18.031], [6.994, 3.071, 23.251], [9.748, 10.216, 18.13], [7.977, 3.009, 19.573], [0.094, 4.904, 18.353], [0.598, 1.322, 23.679], [5.293, 4.749, 16.164], [3.042, 4.821, 23.617], [9.661, 1.322, 22.152], [0.163, 1.484, 17.562], [5.85, 8.325, 23.679], [5.523, 3.07, 21.861], [4.687, 1.347, 16.125], [9.326, 1.345, 20.124], [1.611, 4.674, 19.777], [5.435, 1.363, 18.062], [3.0, 6.573, 21.663], [4.171, 8.261, 19.988], [5.526, 6.573, 21.865], [4.408, 1.321, 22.151], [0.6, 4.824, 23.677], [6.847, 1.2, 19.623], [8.249, 10.072, 21.668], [6.996, 10.072, 23.251], [9.659, 4.822, 22.152], [8.292, 8.322, 23.625], [5.448, 4.848, 18.261], [0.6, 8.319, 23.678], [2.765, 6.534, 19.567], [0.204, 8.232, 18.382], [3.878, 3.152, 17.904], [1.641, 1.211, 19.081], [1.634, 8.356, 19.881], [6.929, 8.499, 19.423], [8.248, 6.572, 21.669], [0.276, 6.571, 21.857], [5.849, 4.822, 23.676], [6.357, 8.692, 16.332], [1.597, 3.269, 17.548], [4.412, 4.822, 22.147], [5.847, 1.321, 23.678], [2.994, 3.067, 21.664], [3.04, 1.323, 23.627], [4.149, 4.756, 19.957], [8.245, 3.075, 21.667], [1.347, 6.522, 18.11], [5.528, 10.073, 21.858], [9.968, 2.489, 15.733], [4.482, 9.999, 18.151], [1.968, 9.292, 17.634], [7.048, 0.246, 17.26], [6.706, 0.47, 13.811], [4.412, 4.206, 15.329], [6.877, 9.934, 16.17], [5.587, 1.192, 13.93], [0.057, 8.397, 16.23], [9.522, 3.029, 18.263], [7.343, 10.313, 14.855], [2.843, 3.411, 16.971], [3.729, 7.336, 11.646], [4.542, 1.082, 14.835], [9.325, 6.651, 18.099], [9.79, 3.823, 15.552], [0.925, 0.422, 15.943], [8.252, 6.665, 15.673], [9.98, 0.712, 13.711]]}, "structure_after_r2SCAN": {"cell_angstrom": [10.5, 10.5, 29.0], "elements": "O O O Si O O Si Si O O O O O O Si O O Si Si O O O Si O O Si Si Si Si O O O Si Si O O O O O O O O O Si O Si O O O O O O Si Si Si O Si O Si O Si O O Si O Si Si O O O O O O O Hf O O O Hf O O O Hf O O O O Hf Hf Hf O Hf Hf Hf O Hf Hf O Hf O Hf Hf O O O Hf Hf O O O O O Hf O O O Hf O O O Hf Hf O Hf O Hf Hf O O O O O O O O O Hf O O O O O O O O O O O B B B O O O O B O B O B O Ba Ba", "tags": "0010101110110011100001100000111101010111100011001100110001111111000011002121222112111212221121211121112122122111121222122221211111122211222212121111111111111111111", "positions_angstrom": [[1.993, 1.491, 8.915], [4.124, 2.274, 7.518], [2.296, 9.432, 12.312], [9.264, 4.665, 5.994], [7.144, 4.422, 12.928], [5.684, 2.677, 5.487], [5.083, 9.453, 9.396], [5.316, 3.744, 10.224], [8.12, 1.135, 10.118], [8.797, 4.752, 7.548], [6.507, 7.941, 11.739], [0.281, 5.813, 9.699], [2.145, 7.383, 7.978], [10.11, 0.345, 8.67], [5.604, 4.836, 12.942], [8.157, 6.512, 10.109], [3.792, 3.431, 9.682], [0.971, 0.713, 7.908], [4.201, 2.12, 5.912], [4.209, 0.537, 5.55], [8.827, 8.846, 6.004], [3.378, 0.626, 14.139], [8.662, 10.392, 9.257], [0.707, 1.694, 6.625], [6.186, 9.282, 5.983], [2.077, 8.446, 6.746], [9.853, 7.606, 6.313], [4.667, 9.713, 6.371], [3.189, 9.594, 13.695], [9.162, 4.377, 14.395], [9.106, 2.587, 12.444], [6.38, 4.305, 9.11], [0.854, 7.152, 8.943], [9.35, 5.402, 10.387], [7.365, 2.613, 7.618], [3.609, 9.228, 9.988], [4.688, 10.034, 7.96], [8.498, 9.058, 10.201], [10.19, 4.822, 16.318], [1.32, 8.028, 10.277], [2.363, 8.856, 14.865], [10.065, 7.369, 7.94], [2.804, 2.816, 5.339], [7.881, 3.848, 8.535], [5.798, 10.494, 10.383], [6.793, 1.076, 11.058], [1.689, 9.894, 7.35], [1.978, 3.761, 7.616], [9.469, 5.223, 11.979], [5.457, 6.385, 13.454], [3.549, 8.567, 6.07], [7.71, 10.076, 8.007], [1.358, 9.346, 16.056], [8.731, 4.038, 12.874], [2.926, 2.761, 8.485], [8.186, 3.61, 5.321], [1.425, 3.113, 6.231], [6.098, 8.162, 9.266], [7.33, 7.889, 10.322], [5.998, 2.465, 10.968], [5.092, 7.639, 12.52], [7.291, 0.479, 12.502], [4.658, 8.923, 13.424], [2.693, 8.462, 11.048], [9.304, 6.249, 5.577], [7.235, 2.443, 5.995], [7.643, 9.903, 6.396], [7.726, 0.898, 5.705], [8.847, 3.94, 9.828], [5.088, 4.826, 11.4], [0.268, 4.088, 5.66], [0.856, 7.983, 5.762], [8.274, 4.804, 23.547], [9.381, 8.33, 19.941], [1.73, 3.051, 23.171], [4.651, 3.982, 13.91], [8.272, 1.305, 23.543], [0.259, 10.052, 21.786], [9.645, 8.302, 22.072], [4.109, 1.369, 19.84], [6.877, 4.828, 19.722], [0.257, 3.054, 21.784], [5.414, 8.15, 18.081], [3.124, 3.833, 15.66], [9.362, 4.883, 19.933], [2.982, 10.059, 21.588], [4.136, 6.549, 17.98], [1.731, 10.052, 23.173], [1.731, 6.551, 23.167], [6.982, 6.552, 23.175], [6.687, 6.45, 17.821], [2.683, 2.95, 19.531], [4.397, 8.304, 22.069], [2.907, 9.961, 19.38], [3.025, 8.304, 23.539], [8.233, 10.188, 19.466], [7.96, 6.578, 19.499], [6.542, 3.09, 17.964], [6.978, 3.051, 23.172], [9.737, 10.188, 18.04], [7.979, 2.999, 19.496], [0.104, 4.882, 18.283], [0.582, 1.303, 23.599], [5.327, 4.738, 16.083], [3.025, 4.801, 23.537], [9.645, 1.302, 22.072], [0.165, 1.461, 17.507], [5.834, 8.306, 23.6], [5.507, 3.051, 21.781], [4.659, 1.355, 16.061], [9.335, 1.329, 20.029], [1.606, 4.645, 19.7], [5.445, 1.354, 17.992], [2.984, 6.554, 21.583], [4.17, 8.24, 19.899], [5.51, 6.554, 21.785], [4.392, 1.301, 22.072], [0.584, 4.805, 23.597], [6.85, 1.18, 19.544], [8.233, 10.052, 21.588], [6.98, 10.052, 23.171], [9.643, 4.803, 22.072], [8.275, 8.302, 23.545], [5.454, 4.835, 18.19], [0.584, 8.3, 23.598], [2.773, 6.52, 19.488], [0.209, 8.212, 18.317], [3.893, 3.165, 17.828], [1.648, 1.186, 18.999], [1.633, 8.353, 19.804], [6.932, 8.486, 19.337], [8.232, 6.552, 21.589], [0.259, 6.552, 21.778], [5.833, 4.802, 23.596], [6.366, 8.691, 16.256], [1.615, 3.235, 17.461], [4.396, 4.802, 22.067], [5.831, 1.302, 23.598], [2.978, 3.048, 21.584], [3.024, 1.304, 23.547], [4.141, 4.738, 19.88], [8.229, 3.056, 21.587], [1.352, 6.506, 18.052], [5.511, 10.053, 21.779], [9.994, 2.484, 15.664], [4.499, 9.989, 18.077], [1.991, 9.27, 17.555], [7.046, 0.268, 17.154], [6.702, 0.489, 13.758], [4.427, 4.207, 15.262], [6.875, 9.935, 16.09], [5.594, 1.229, 13.878], [0.075, 8.364, 16.16], [9.516, 3.018, 18.174], [7.335, 10.306, 14.773], [2.859, 3.405, 16.897], [3.733, 7.333, 11.635], [4.537, 1.107, 14.77], [9.336, 6.623, 18.029], [9.826, 3.818, 15.49], [0.92, 0.398, 15.879], [8.283, 6.658, 15.638], [10.005, 0.759, 13.667]]}, "run_times": ["melt and quench of 2 cells with the learned potential PET-MAD, 64 runs (163 atoms): 2,264 to 5,945 s each on 4 vCPUs (AMD EPYC, Intel Xeon).", "r²SCAN relaxation, 128 runs (163 atoms): 100 to 1,123 s each on 16 vCPUs (AMD EPYC, Intel Xeon).", "HSE06 single point, 4 runs (163 atoms): 363 to 443 s each on 16 vCPUs (AMD EPYC)."]}